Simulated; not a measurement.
{"formula": "CuFe2O4", "space_group": "Imma", "property": "cell", "units": {"volume": "Å³ per atom", "a": "Å", "b": "Å", "c": "Å"}, "notes": ["A calculated cell leaves out zero-point and thermal expansion, unless its method names them.", "The starting structure is a guess, made by putting its elements into the structure of NiFe2O4 from the Materials Project, with 14 atoms in the primitive cell.", "CuFe₂O₄ is a mostly inverse spinel, cubic when quenched and tetragonal when cooled slowly, with Cu and Fe mixed on the octahedral sites. This is an ordered model of the wholly inverse one, in Imma.", "The ground states with a U are in r²SCAN+U (U = 2.5 eV on Fe) and PBE+U (U = 3.5 eV on Fe).", "Each ground state has the lowest of a few collinear magnetic orders, which needn't be the real crystal's.", "A method without structure_from relaxed the crystal itself. Its time sums all of its runs on this crystal, with any search of magnetic orders. A method with structure_from starts from that ground state, whose runs its time leaves out, and so does one with relaxed_again_from, which then relaxes the crystal by its own method. Runs on elements and free atoms, which many crystals share, are mostly left out too. Machines differ, so like runs' times can differ severalfold. K-points are counted before symmetry."], "notes_on_several_methods": [{"methods": ["LDA", "BLYP", "PBE", "PBEsol", "revPBE", "RPBE", "PBE+D3", "revPBE+D3"], "note": "The ground state's runs didn't search the filling of the open d or f shell, so a state of lower energy, perhaps with a gap, may have been missed."}], "caution": "Some of these results are doubtful; see the notes after them.", "calculated": {"the local density approximation": [{"method": "LDA", "program": "dft", "values": {"volume": 9.3, "a": 5.467, "b": 5.638, "c": 8.447}, "magnetic_order": "ferrimagnetic", "vCPU_hours": 2.1, "longest_run": "LDA single point (14 atoms, 144 k-points, spin-polarised, light settings): 80 s on 4 vCPUs (Intel Xeon)"}], "GGAs": [{"method": "BLYP", "program": "dft", "values": {"volume": 11.07, "a": 5.805, "b": 5.828, "c": 9.165}, "magnetic_order": "ferrimagnetic", "vCPU_hours": 3.6, "longest_run": "BLYP relaxation (14 atoms, 245 k-points, spin-polarised, 10 steps): 2.4 min on 16 vCPUs (Intel Xeon)"}, {"method": "PBE", "program": "dft", "values": {"volume": 10.67, "a": 5.758, "b": 5.782, "c": 8.977}, "magnetic_order": "ferrimagnetic", "vCPU_hours": 2.8, "longest_run": "PBE single point (14 atoms, 5×5×5 k-mesh, spin-polarised, light settings): 1.8 min on 4 vCPUs (AMD EPYC)"}, {"method": "PBEsol", "program": "dft", "values": {"volume": 10.14, "a": 5.668, "b": 5.715, "c": 8.762}, "magnetic_order": "ferrimagnetic", "vCPU_hours": 3.0, "longest_run": "PBEsol single point (14 atoms, 5×5×5 k-mesh, spin-polarised, light settings): 3.4 min on 4 vCPUs (Intel Xeon)"}, {"method": "revPBE", "program": "dft", "values": {"volume": 10.97, "a": 5.805, "b": 5.817, "c": 9.095}, "magnetic_order": "ferrimagnetic", "vCPU_hours": 3.3, "longest_run": "revPBE single point (14 atoms, 5×5×5 k-mesh, spin-polarised, light settings): 2.6 min on 4 vCPUs (Intel Xeon)"}, {"method": "RPBE", "program": "dft", "values": {"volume": 11.08, "a": 5.821, "b": 5.832, "c": 9.139}, "magnetic_order": "ferrimagnetic", "vCPU_hours": 4.2, "longest_run": "RPBE relaxation (28 atoms, 120 k-points, spin-polarised, 9 steps): 2.1 min on 16 vCPUs (Intel Xeon)"}], "GGAs with dispersion forces": [{"method": "PBE+D3", "program": "dft", "caution": "Some of these results are doubtful; see the notes after them.", "values": {"volume": 10.43, "a": 5.73, "b": 5.762, "c": 8.847}, "magnetic_order": "ferrimagnetic", "vCPU_hours": 3.2, "longest_run": "PBE+D3 single point (14 atoms, 128 k-points, spin-polarised, light settings): 81 s on 4 vCPUs (AMD EPYC)"}, {"method": "revPBE+D3", "program": "dft", "caution": "Some of these results are doubtful; see the notes after them.", "values": {"volume": 10.48, "a": 5.748, "b": 5.776, "c": 8.836}, "magnetic_order": "ferrimagnetic", "vCPU_hours": 2.5, "longest_run": "revPBE+D3 single point (14 atoms, 72 k-points, spin-polarised): 3.0 min on 4 vCPUs (Intel Xeon)"}], "meta-GGAs": [{"method": "r²SCAN", "program": "dft", "values": {"volume": 10.46, "a": 5.771, "b": 5.744, "c": 8.838}, "magnetic_order": "ferrimagnetic", "vCPU_hours": 1.6, "longest_run": "r²SCAN single point (14 atoms, 72 k-points, spin-polarised, light settings): 54 s on 4 vCPUs (AMD EPYC)"}, {"method": "r²SCAN+D3", "program": "dft", "caution": "Some of these results are doubtful; see the notes after them.", "values": {"volume": 10.37, "a": 5.758, "b": 5.732, "c": 8.795}, "magnetic_order": "ferrimagnetic", "vCPU_hours": 1.6, "longest_run": "r²SCAN+D3 relaxation (14 atoms, 5×5×5 k-mesh, spin-polarised, 6 steps): 46 s on 16 vCPUs (Intel Xeon)"}, {"method": "r²SCAN+D4", "program": "dft", "values": {"volume": 10.5, "a": 5.796, "b": 5.725, "c": 8.859}, "magnetic_order": "ferrimagnetic", "vCPU_hours": 1.6, "longest_run": "r²SCAN+D4 single point (14 atoms, 245 k-points, spin-polarised): 54 s on 4 vCPUs (AMD EPYC)"}, {"method": "r²SCAN+rVV10", "program": "dft", "values": {"volume": 10.37, "a": 5.759, "b": 5.734, "c": 8.79}, "magnetic_order": "ferrimagnetic", "vCPU_hours": 2.1, "longest_run": "r²SCAN+rVV10 relaxation (14 atoms, 5×5×5 k-mesh, spin-polarised, 6 steps): 91 s on 16 vCPUs (AMD EPYC)"}], "functionals with a Hubbard U": [{"method": "PBE+U", "program": "dft", "values": {"volume": 10.96, "a": 5.863, "b": 5.808, "c": 9.012}, "magnetic_order": "ferrimagnetic", "vCPU_hours": 1.6, "longest_run": "PBE+U single point (28 atoms, 36 k-points, spin-polarised, light settings): 54 s on 4 vCPUs (AMD EPYC)"}, {"method": "r²SCAN+U", "program": "dft", "values": {"volume": 10.61, "a": 5.825, "b": 5.767, "c": 8.846}, "magnetic_order": "ferrimagnetic", "vCPU_hours": 1.5, "longest_run": "r²SCAN+U single point (14 atoms, 72 k-points, spin-polarised): 95 s on 4 vCPUs (AMD EPYC)"}], "hybrid functionals": [{"method": "B3LYP", "program": "dft", "values": {"volume": 10.83, "a": 5.833, "b": 5.797, "c": 8.97}, "magnetic_order": "ferrimagnetic", "vCPU_hours": 3.9, "longest_run": "B3LYP relaxation (14 atoms, 48 k-points, spin-polarised, 6 steps): 2.0 min on 16 vCPUs (Intel Xeon)"}, {"method": "HSE06", "program": "dft", "values": {"volume": 10.54, "a": 5.805, "b": 5.76, "c": 8.83}, "magnetic_order": "ferrimagnetic", "vCPU_hours": 3.6, "longest_run": "HSE06 single point (14 atoms, 48 k-points, spin-polarised): 2.0 min on 16 vCPUs (Intel Xeon)"}, {"method": "HSE06+D3", "program": "dft", "caution": "Some of these results are doubtful; see the notes after them.", "values": {"volume": 10.34, "a": 5.774, "b": 5.73, "c": 8.749}, "magnetic_order": "ferrimagnetic", "vCPU_hours": 4.7, "longest_run": "HSE06+D3 relaxation (14 atoms, 4×4×4 k-mesh, spin-polarised, 5 steps): 2.2 min on 16 vCPUs (AMD EPYC)"}, {"method": "HSEsol", "program": "dft", "values": {"volume": 10.26, "a": 5.756, "b": 5.711, "c": 8.737}, "magnetic_order": "ferrimagnetic", "vCPU_hours": 6.4, "longest_run": "HSEsol relaxation (14 atoms, 48 k-points, spin-polarised, 5 steps): 4.7 min on 16 vCPUs (Intel Xeon)"}, {"method": "PBE0", "program": "dft", "values": {"volume": 10.54, "a": 5.804, "b": 5.759, "c": 8.827}, "magnetic_order": "ferrimagnetic", "vCPU_hours": 3.8, "longest_run": "PBE0 single point (14 atoms, 48 k-points, spin-polarised): 1.9 min on 16 vCPUs (AMD EPYC)"}, {"method": "r²SCAN0", "program": "dft", "values": {"volume": 10.39, "a": 5.794, "b": 5.743, "c": 8.741}, "magnetic_order": "ferrimagnetic", "vCPU_hours": 4.3, "longest_run": "r²SCAN0 relaxation (14 atoms, 48 k-points, spin-polarised, 6 steps): 2.3 min on 16 vCPUs (AMD EPYC)"}, {"method": "r²SCANh", "program": "dft", "values": {"volume": 10.45, "a": 5.784, "b": 5.742, "c": 8.809}, "magnetic_order": "ferrimagnetic", "vCPU_hours": 3.3, "longest_run": "r²SCANh single point (14 atoms, 48 k-points, spin-polarised): 92 s on 16 vCPUs (AMD EPYC)"}]}, "notes_on_the_results": {"notes_on_several_methods": [{"methods": ["PBE+D3", "revPBE+D3", "r²SCAN+D3", "HSE06+D3"], "note": "D3's coefficients change steeply with this crystal's size, which may have given it a false cell, energy, modulus or magnetic order."}]}}